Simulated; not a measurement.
{"formula": "NiCrAsO6", "space_group": "P4_2nm", "property": "magnetic ground state among collinear orders", "method": {"name": "r²SCAN+U (U = 2.4 eV on Ni and 1 eV on Cr)", "program": "dft", "known_error": "On oxides and halides with a U in our tests, it told rightly whether a magnet has a net moment or is an antiferromagnet in 158 of 184, missed measured ordered moments by 0.3 μB on average, and gave an order to 10 of 11 that really have none. Its competing phases and elements may have used any of our builds. Put on one zero, their energies agreed within 0.13 meV per atom in nine of ten, but about one magnetic run in fifty ended in another state."}, "notes": ["The moments are spins alone, and a site's is that within a sphere whose radius is about 0.4 of its atom's shortest bond.", "A label such as O1 counts that element's sites, in the structure's order.", "The polarisation is averaged over about 0.1 eV."], "caution": "Some of these results are doubtful; see the notes after them.", "values": {"magnetic_order": "ferromagnetic", "kind_of_order_is_decided_in_this_method": true, "net_moment_μB_per_formula_unit": 3.0, "magnetisation_T": 0.42, "site_moments_μB": {"Ni": 1.37, "Cr": 1.64, "O1": -0.07, "O2": -0.1, "O3": -0.04}, "spin_polarisation_at_fermi_level_percent": 100, "whole_band_gap_of_the_insulating_spin_eV": 2.59, "list_of_orders": [{"order": "parallel spins", "energy_meV_per_magnetic_atom": 0}, {"order": "spins opposed in all of the Cr–Ni pairs at 2.90 Å, half at 3.43 Å and all of the Ni–Ni pairs at 4.39 Å", "energy_meV_per_magnetic_atom": 14.9}, {"order": "spins opposed in none of the Cr–Ni pairs at 2.90 Å, half at 3.43 Å and all of the Ni–Ni pairs at 4.39 Å", "energy_meV_per_magnetic_atom": 26}, {"order": "Cr opposed to Ni (spins opposed in all of the Cr–Ni pairs at 2.90 Å, all at 3.43 Å and none of the Ni–Ni pairs at 4.39 Å)", "energy_meV_per_magnetic_atom": 57}]}, "structure": {"cell": {"a": 4.389, "c": 8.723}, "sites": [["Ni", "2a", 0, 0, 0], ["Cr", "2a", 0, 0, 0.3324], ["As", "2a", 0, 0, 0.6658], ["O", "4c", 0.1875, 0.1875, 0.5032], ["O", "4c", 0.1988, 0.1988, 0.8233], ["O", "4c", 0.2074, 0.2074, 0.171]], "relaxed_in": "r²SCAN+U (U = 2.4 eV on Ni and 1 eV on Cr)", "starting_structure": "a calculated one from the Alexandria database"}, "ground_state": {"method": "r²SCAN+U", "program": "dft", "energy_above_hull_meV_per_atom": 110}, "notes_on_the_results": {"notes": ["By their coarse meshes of k-points, the list's energies can be several meV off.", "This is the lowest state found from 20 collinear starts. The list's distances and energies, per Ni or Cr atom, are from rougher runs with fewer k-points, on the structure relaxed from parallel spins. With the two compared states relaxed and with the full k-points, the best other state lies 11.6 meV per Ni or Cr atom higher. The best other state turns over less often than the simplest orders do, as with two layers up and two down, or unevenly, as with one spin in four. Against parallel spins, the lowest of the simplest lies at +35 meV per Ni or Cr atom in the rougher runs. The list leaves out further states, from +35 up.", "The electrons with a U may settle in several states, and this is the lowest that a search found in this cell.", "It is a half-metal, with its gap in the minority spin.", "The crystal comes out as a metal with its U, which suits insulators: a U favours moments, and an order of charges or orbitals that would open a gap can be missed."]}}